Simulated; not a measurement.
{"formula": "WO2", "space_group": "P4_2/mnm", "property": "magnetic ordering temperature, exchange couplings and magnons", "method": {"name": "r²SCAN linear response, with a classical Monte Carlo", "program": "The DFT code and UppASD 6.0.2"}, "notes": ["These values belong to the calculated collinear order, which may well not be the real one, and another order would have others.", "The spins are turned slightly, with all the electrons free to relax, and the energy is mapped on E = −Σ J e·e over pairs of unit vectors, so a positive J favours parallel spins.", "The response leaves out the U with which the crystal was relaxed.", "The model leaves out anisotropy, which can hold a collinear order against a small gain.", "The Curie–Weiss temperature is much rougher than an ordering temperature, and can have the wrong sign where couplings compete.", "A coupling's neighbours are the number of such pairs that an atom of its first site has, on average.", "The values leave out spin–orbit coupling.", "The remaining notes are on the crystal's structure and ground state.", "The magnetic orders were compared without spin–orbit coupling, which is strong on W, and can change which is lowest.", "r²SCAN+U can choose the wrong magnetic order, or give one to a crystal that really has none."], "caution": "Some of these results are doubtful; see the notes after them.", "values": {"curie_temperature_K": null, "mean_field_temperature_K": 528, "curie_weiss_temperature_K": 525, "model_keeps_the_order": false, "magnon_bandwidth_meV": null, "mean_spins_with_what_they_induce_μB": {"W": 2.0}, "chief_couplings": [{"pair": "W–W", "distance_Å": 3.24, "neighbours": 2, "J_meV": -11.3}, {"pair": "W–W", "distance_Å": 3.67, "neighbours": 8, "J_meV": 24.9}, {"pair": "W–W", "distance_Å": 6.58, "neighbours": 2, "J_meV": -8.4}, {"pair": "W–W", "distance_Å": 6.58, "neighbours": 2, "J_meV": -3.0}, {"pair": "W–W", "distance_Å": 7.33, "neighbours": 4, "J_meV": -1.8}, {"pair": "W–W", "distance_Å": 7.33, "neighbours": 4, "J_meV": 0.3}]}, "structure": {"cell": {"a": 4.649, "c": 3.243}, "sites": [["W", "2a", 0, 0, 0], ["O", "4f", 0.3038, 0.3038, 0]], "relaxed_in": "r²SCAN+U (U = 3 eV on W)", "starting_structure": "a calculated one from the Materials Project"}, "ground_state": {"method": "r²SCAN+U", "program": "dft", "energy_above_hull_meV_per_atom": 0, "magnetic_order": "ferromagnetic"}, "notes_on_the_results": {"notes": ["An oxide or a halide without a gap is often a false metal, whose couplings can be far from the real crystal's.", "In this calculation it is a metal. The moment on O (0.12 μB) counts as induced, and not as a spin. Induced moments are by Hirshfeld's partitioning.", "All of one atom's couplings add up to: W +136 meV. The model fades them out between 12 and 24 Å, and each sum is of the faded ones, though the chief couplings are given whole.", "Cooled in UppASD, the model ends in a spiral with a period of about 28 Å, 0.41 meV per spin below this order. That gain is 0.6% of the cooled state's energy. In that state the W–W pairs at 3.24 Å that are parallel in this order have a mean cosine of +0.74, and the W–W pairs at 3.67 Å that are parallel in this order have a mean cosine of +0.93.", "In a classical Monte Carlo (UppASD) the cooled state orders at 237 K, against 528 K in mean field. Since that state isn't the collinear order that was calculated, only the mean-field figure, which is nearly the same for both, is given as a value.", "The response is on a k-mesh of 1,458 points, with a smearing of 0.1 eV.", "A metal's distant couplings converge slowly. In our test on 142 metals of up to 16 atoms, by the force theorem, a k-mesh 1.5 times as fine, with the couplings faded out by 36 Å, changed the mean-field temperature by a median 1%. It changed those stiffnesses and magnon speeds that we would give as values by a median 3%, and one in ten by over 14%, and it reversed the order's stability against small turns in 9 of the metals.", "The remaining notes are on the crystal's structure and ground state.", "Two compounds that might be among its lowest competing phases, W₈O₂₁ (from the Materials Project, space group Pbam, with 116 atoms in its primitive cell) and W₂₅O₇₃ (from the Materials Project, space group P2/c, with 196 atoms in its primitive cell), went uncalculated, so the energy above the hull may be too low.", "The lowest calculated mixture of competing phases rests on the fitted energy of W, with which that metal's compounds are usually off by 0.1 eV for each of its atoms, and seldom by over 0.3. Alloys and other metal-rich compounds of W are left out in r²SCAN+U, and one of them might lower the mixture.", "The crystal comes out as a metal with its U, which suits insulators: a U favours moments, and an order of charges or orbitals that would open a gap can be missed.", "A U works against bonds between atoms of Mo or W, and favours moments in their place: in our tests with r²SCAN, it removed the pairs of MoO₂'s measured structure, and took the real La₂Mo₂O₇ from 9 to 67 meV per atom above the hull. Here such atoms have moments and lie near enough to bond, so those moments, the structure and any gap may be false, and the crystal may seem more stable than it is."]}, "run_times": {"this_property": ["r²SCAN single point (6 atoms, 192 k-points, spin-polarised, light settings): 7 s on 4 vCPUs (AMD EPYC).", "r²SCAN single point with exchange couplings (6 atoms, 1,458 k-points, spin-polarised): 5.5 min on 4 vCPUs (Intel Xeon).", "UppASD, classical Heisenberg Monte Carlo temperature scan with the model's ground state (2 spins and 1,654 couplings per cell, supercells of some thousands of spins): 6.0 min on 4 vCPUs (AMD EPYC).", "Together these used 47 vCPU-minutes."]}}